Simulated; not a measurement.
{"formula": "KGeAsTe3", "space_group": "P2_1/m", "property": "orbital make-up of the electronic states", "method": {"name": "r²SCAN+rVV10, with Löwdin's projections of the states", "program": "our DFT code", "known_error": "In our tests on 61 crystals, our DFT code and VASP agreed within 0.05 eV on a centre and 1 point on a share nine times in ten, but another choice of orbitals often changes a share by 10 to 60% of itself, and typically moves a centre by 0.1 eV, or by 0.3 for an early metal's d and 0.7 for a metal's p."}, "notes": ["Our DFT code projects the states on free atoms' orbitals, made orthogonal by Löwdin's method, and our own script averages over energy, so counts and shares are approximate.", "A shell's centre is the mean energy of the middle 80% of its filled states, over all its element's atoms, and its marks are the means around their 10% and 90% points. Its count includes its share of the bonds, so a formally empty shell has one too.", "Energies are from the valence-band top, and states are counted down to −17 eV. A shell may have gaps between its marks, so its centre is a mean and needn't be a level. Weight in a distant band can pull a mark far out, and the centre too.", "The shares of the highest filled and the lowest empty state are means over any states that are degenerate with them. Those within 0.3 eV can differ, since a flatter band nearby can outweigh that state.", "The rest of the states lies in shells that aren't named, such as most elements' outer s, or in no orbital, as between the atoms. Most metals' empty p shells aren't projected on, so their neighbours' counts and shares take in part of that weight.", "These states are calculated without spin–orbit coupling, which would split Te 5p.", "The remaining notes are on the crystal's structure and ground state.", "Without spin–orbit coupling, a narrow gap in r²SCAN+rVV10 of a compound of Sb, Te, Hg or Tl can be too wide as well as too narrow.", "With spin–orbit coupling a gap in r²SCAN+rVV10 is usually too narrow, so it needn't be nearer the real one than the gap without."], "values": {"filled_shells": {"K 3p": {"electrons_per_atom": 6.0, "centre_eV": -14.65, "lower_mark_eV": -14.7, "upper_mark_eV": -14.6}, "Ge 4s": {"electrons_per_atom": 1.7, "centre_eV": -7.64, "lower_mark_eV": -11.8, "upper_mark_eV": -1.4}, "Ge 4p": {"electrons_per_atom": 2.4, "centre_eV": -3.68, "lower_mark_eV": -10.4, "upper_mark_eV": -1.2}, "As 4s": {"electrons_per_atom": 2.0, "centre_eV": -10.51, "lower_mark_eV": -13.6, "upper_mark_eV": -2.2}, "As 4p": {"electrons_per_atom": 2.9, "centre_eV": -4.37, "lower_mark_eV": -9.6, "upper_mark_eV": -2.4}, "Te 5s": {"electrons_per_atom": 1.8, "centre_eV": -10.96, "lower_mark_eV": -12.8, "upper_mark_eV": -7.2}, "Te 5p": {"electrons_per_atom": 4.3, "centre_eV": -2.45, "lower_mark_eV": -5.7, "upper_mark_eV": -0.9}}, "shares_within_0.3_eV_of_the_valence_band_top_percent": {"Te 5p": 62, "Ge 4s": 19, "Ge 4p": 12, "As 4p": 2, "As 4s": 2, "Te 5s": 1, "the rest": 3}, "shares_within_0.3_eV_of_the_conduction_band_bottom_percent": {"Te 5p": 37, "As 4p": 28, "Ge 4p": 15, "Te 5s": 6, "Ge 4s": 5, "As 4s": 1, "the rest": 8}, "shares_of_the_highest_filled_state_percent": {"Te 5p": 58, "Ge 4s": 19, "Ge 4p": 16, "As 4s": 2, "As 4p": 2, "Te 5s": 1, "the rest": 3}, "shares_of_the_lowest_empty_state_percent": {"Te 5p": 45, "As 4p": 26, "Ge 4p": 10, "Ge 4s": 9, "Te 5s": 2, "As 4s": 1, "the rest": 7}}, "structure": {"cell": {"a": 8.97, "b": 4.12, "c": 11.131, "beta": 110.61}, "sites": [["K", "2e", 0.2299, 0.25, 0.2811], ["Ge", "2e", 0.1191, 0.25, 0.5492], ["As", "2e", 0.6364, 0.25, 0.1512], ["Te", "2e", 0.1205, 0.25, 0.7909], ["Te", "2e", 0.602, 0.25, 0.8967], ["Te", "2e", 0.6612, 0.25, 0.429]], "relaxed_in": "r²SCAN+rVV10", "starting_structure": "a calculated one from the Alexandria database"}, "ground_state": {"method": "r²SCAN+rVV10", "program": "our DFT code", "energy_above_hull_meV_per_atom": 46, "magnetic_order": "none"}, "notes_on_the_results": {"notes": ["The highest energy at which K 3p holds most of the states is −14.57 eV, and the next band begins 0.40 eV above that."]}, "run_times": {"this_property": ["Our DFT code, r²SCAN+rVV10 single point with density of states (12 atoms, 84 k-points, 588-point k-mesh for the density of states): 94 s on 16 vCPUs (Intel Xeon)."]}}